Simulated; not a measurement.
{"formula": "YAu4Bi", "space_group": "P6/mmm", "property": "electric field gradients and quadrupole couplings", "method": {"name": "r²SCAN", "program": "dft", "known_error": "These runs use's own PAW data, which differ from the ground state's."}, "notes": ["Spin–orbit coupling is left out, which can move the gradients at and beside Au and Bi. In our tests it moved some heavy elements' by next to nothing, and Bi's in Bi₂Se₃ by over half."], "caution": "Some of these results are doubtful; see the notes after them.", "values": {"sites": {"Y": {"Vzz_1e21_V_per_m2": null}, "Au": {"Vzz_1e21_V_per_m2": 11.9, "asymmetry": 0.0, "isotope": "197Au", "quadrupole_coupling_size_MHz": 157, "highest_NQR_line_MHz": 78.4}, "Bi": {"Vzz_1e21_V_per_m2": -75.6, "asymmetry": 0.0, "Vzz_axis": "along c (towards a neighbouring Y)", "isotope": "209Bi", "quadrupole_coupling_size_MHz": 771, "highest_NQR_line_MHz": 128}}}, "structure": {"cell": {"a": 4.819, "c": 6.412}, "sites": [["Y", "1a", 0, 0, 0], ["Au", "4h", "1/3", "2/3", 0.2329], ["Bi", "1b", 0, 0, 0.5]], "relaxed_in": "r²SCAN", "starting_structure": "a calculated one from the Alexandria database"}, "ground_state": {"method": "r²SCAN", "program": "dft", "energy_above_hull_meV_per_atom": 72, "magnetic_order": "none"}, "notes_on_the_results": {"notes": ["The gradients are for atoms at rest. Vzz is the tensor's principal value of largest size. A coupling is the size of eQVzz/h, for the isotope's tabulated quadrupole moment Q (Stone, IAEA, INDC(NDS)-0833, 2021, and for Bi arXiv:2503.19488).", "In 10²¹ V/m², Vzz comes out as +0.2 (asymmetry 0.00) at Y. That isn't given as a value, since it changes much with the k-points.", "By Löwdin's projections in the DFT code, Bi's p orbital along the axis of Vzz holds 1.28 electrons, and the two across it 1.06 each on average. These counts move charge from anions to cations, so they compare only between sites with like neighbours, and to about 0.03 electron. In our tests such counts followed large changes of a gradient, but not always those of about 10%.", "The gradient at Au is less sure than the known error says. Those of linear gold(I) were 11 to 38% too small, and those of square-planar gold(III) up to 1.9 mm/s off, most of all where the measured one is near zero.", "At Au, a coarser mesh of k-points may change the gradient by up to a quarter, or by 0.04 × 10²¹ V/m² where it is small."]}, "run_times": {"this_property": ["r²SCAN single point with electric field gradients (6 atoms, 3,757 k-points): 16 s on 4 vCPUs (AMD EPYC).", "r²SCAN single point with electric field gradients on a coarser k-mesh as a check (6 atoms, 1,690 k-points): 33 s on 4 vCPUs (Intel Xeon).", "r²SCAN single point (6 atoms, 800 k-points): 14 s on 4 vCPUs (AMD EPYC).", "Together these used 4.2 vCPU-minutes."]}}